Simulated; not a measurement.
{"formula": "YCoSi2", "space_group": "Cmcm", "property": "orbital make-up of the electronic states", "method": {"name": "r²SCAN, with Löwdin's projections of the states", "program": "our DFT code", "known_error": "In our tests on 61 crystals, our DFT code and VASP agreed within 0.05 eV on a centre and 1 point on a share nine times in ten, but another choice of orbitals often changes a share by 10 to 60% of itself, and typically moves a centre by 0.1 eV, or by 0.3 for an early metal's d and 0.7 for a metal's p."}, "notes": ["Our DFT code projects the states on free atoms' orbitals, made orthogonal by Löwdin's method, and our own script averages over energy, so counts and shares are approximate.", "A shell's centre is the mean energy of the middle 80% of its filled states, over all its element's atoms, and its marks are the means around their 10% and 90% points. Its count includes its share of the bonds, so a formally empty shell has one too.", "Energies are from the Fermi level, and states are counted down to −12 eV, or −17 for Y 4d and Si 3p. A shell may have gaps between its marks, so its centre is a mean and needn't be a level. Weight in a distant band can pull a mark far out, and the centre too.", "Densities of states are of both spins, and are converged to about 5%, except beside narrow peaks and in dips. Those at the Fermi level are averaged over about 0.1 eV, so beside a steep edge they take in its tail.", "The rest of the states lies in shells that aren't named, such as most elements' outer s, or in no orbital, as between the atoms. Most metals' empty p shells aren't projected on, so their neighbours' counts and shares take in part of that weight.", "The d shell of Y is wide enough to take in part of the neighbours' states, so its weight in the filled states and at the Fermi level can be too high."], "structure": {"cell": {"a": 4.024, "b": 16.178, "c": 3.957}, "sites": [["Y", "4c", 0, 0.1085, 0.25], ["Co", "4c", 0, 0.3205, 0.25], ["Si", "4c", 0, 0.4567, 0.25], ["Si", "4c", 0, 0.7501, 0.25]], "relaxed_in": "r²SCAN", "starting_structure": "a calculated one from the Materials Project"}, "values": {"filled_shells": {"Y 4d": {"electrons_per_atom": 2.2, "centre_eV": -2.86, "lower_mark_eV": -8.1, "upper_mark_eV": -0.4}, "Co 3d": {"electrons_per_atom": 8.1, "centre_eV": -1.75, "lower_mark_eV": -3.7, "upper_mark_eV": -0.6}, "Si 3p": {"electrons_per_atom": 2.9, "centre_eV": -3.61, "lower_mark_eV": -7.4, "upper_mark_eV": -1.0}}, "states_at_the_fermi_level_per_eV_per_atom": 0.44, "mean_states_per_eV_per_atom_in_ranges_from_the_fermi_level": {"−1.5 to 0 eV": 0.99, "−0.3 to 0 eV": 0.53, "0 to 0.3 eV": 0.41, "0 to 1.5 eV": 0.32}, "shares_at_the_fermi_level_percent": {"Co 3d": 39, "Y 4d": 27, "Si 3p": 23, "the rest": 11}, "states_at_the_fermi_level_per_eV_per_atom_of_its_element": {"Y 4d": 0.48, "Co 3d": 0.68, "Si 3p": 0.21}}, "ground_state": {"method": "r²SCAN", "program": "our DFT code", "energy_above_hull_meV_per_atom": 0, "magnetic_order": "none"}, "notes_on_the_results": {"notes": ["Within 1.5 eV of the Fermi level the density of states, per eV and atom and averaged over about 0.1 eV, is highest (1.74) at −1.30 eV. It stays above half of that from −1.83 to −1.02 eV. Within 1.5 eV of the Fermi level it is lowest (0.21) at +1.15 eV."]}, "run_times": {"this_property": ["Our DFT code, r²SCAN single point with density of states (8 atoms, 9×9×9 k-mesh, 17×17×17 k-mesh for the density of states): 19 s on 16 vCPUs (AMD EPYC)."]}}